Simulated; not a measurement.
{"subject": "Diffusion of one O adatom on Fe(100)", "series": ["Adatoms on Fe(100), in which the adatom changes", "O adatoms on metals' bcc (100) faces, in which the substrate's metal changes"], "method": {"RPBE": "Plane-wave PAW in the DFT code, with a cutoff of 510 eV (the middle of a smooth one), 3 × 3 k-points centred on Γ, Gaussian smearing of 0.15 eV extrapolated to zero, and a dipole correction. Spin is collinear, with a free moment. Each site and saddle is converged to 0.03 eV/Å on DFT's own forces, and each saddle's DFT curvature along its path is negative or nearly zero, unless a doubt says otherwise. Forces had an SCF tolerance of 1e-6 eV an atom, which is looser than the default. Each energy had the default, and the program's search for lower electronic states. In a magnetic slab that search keeps the order of the slab's moments.", "r²SCAN+rVV10": "Converged in the same way at its own lattice constant (-0.2%), with a cutoff of 570 eV. Its points began at RPBE's, and it had no search of its own for other sites or paths.", "search": "The learned potential PET-MAD-S v1.6.0 and then PET-OMat-S v1.0.0, corrected to this case's 129 RPBE points, proposed the structures. From 5 unlike places it found 58 sites and traced 21 paths between sites. Exchange with the surface's atoms isn't covered. Every energy here is DFT's, but which sites a saddle joins, and the stability of each point in other directions, rest on that corrected potential.", "left_out": "The energies have no zero-point or thermal part, and no spin–orbit coupling. The cell is neutral, and the surface has no defects but those named."}, "known_errors": ["Against 87 measured barriers on flat faces, mostly of metals, r²SCAN+rVV10's median error is 26% (0.08 eV), more often too high than too low, which misses our mark of 20%. Between cases that share an adatom or a substrate and differ by over 0.1 eV, it has the right order in 169 of 186 pairs, with a mean error of 47% of the mean difference. The measurements have errors too, and those of different laboratories sometimes differ severalfold. On the 67 that all three have, the median errors are 25% in r²SCAN+rVV10, 26% in PBEsol and 19% in RPBE.", "Against 26 measured adsorption energies of metal atoms, nearly all on metals, r²SCAN+rVV10's median error is 26% (0.53 eV; always guessing the measured median gives 15%), and it binds too strongly in 21. That misses our mark of 10%.", "A harder search from other starts, begun on another potential, was made for 24 random cases of this sort. It changed none of 31 barriers by over 0.03 eV, and 2 more had a value in only one of the searches. Rearranged structures are only met by chance, and it met one over 0.1 eV below the usual search's lowest in 1 of those cases. In one its lowest site was 1.6 eV (20%) higher.", "In 15 random cases on flat metals, two more layers with a finer k-mesh and more vacuum changed barriers by a mean of 0.01 eV (2% of their mean size) and at most 0.03 eV, and adsorption energies by a mean of 0.04 eV (1% or less of their mean size) and at most 0.14 eV. In 1 case the larger cell gave no barrier. In one more the two cells' lowest sites were unlike structures, 2.8 eV apart.", "In 11 random cases on flat metals, a wider cell changed barriers by a mean of 0.01 eV (3% of their mean size) and at most 0.07 eV, and adsorption energies by a mean of 0.04 eV (1% of their mean size) and at most 0.11 eV. In one more the two cells' lowest sites were unlike structures, 1.1 eV apart."], "meanings": "An adsorption energy is from the clean slab and the free atom, and is negative where the atom binds. A barrier for hopping is the highest saddle on the lowest route that was found from the adatom's lowest site to a copy of it, less that site's energy. A structure counts as rearranged, and not as a site, if an atom of the slab has left its place, or if the adatom lies over 2 Å below where it would touch the slab from above (by covalent radii).", "doubts": ["Some of these results are doubtful; see the notes after them."], "energies_eV": {"adsorption energy": {"RPBE": -5.938, "r²SCAN+rVV10": -6.672}}, "not_found": ["RPBE has no barrier for hopping in the easiest direction, as its search ended with no route whose site and highest saddle it had both matched to converged ones."], "sites_and_saddles_in_RPBE": {"lowest site": {"place": "a fourfold hollow", "nearest_neighbours_A": "3 Fe at 2.07, 1 Fe at 2.08, 1 Fe at 2.22", "height_over_the_clean_slab's_outermost_atom_A": 0.7, "most_displaced_atom_of_the_slab": "Fe, by 0.11 Å", "adatom's_Bader_charge_e": -1.18, "adatom's_Hirshfeld_moment_muB_along_the_top_layer's": 0.24, "change_in_the_work_function_eV": 0.07, "atoms_around_the_adatom_A": "O 0.00 0.00 0.00; Fe -1.39 1.39 -0.64; Fe -1.39 -1.39 -0.64; Fe 1.40 1.39 -0.64; Fe 1.40 -1.39 -0.64; Fe 0.00 0.00 -2.22; Fe -2.85 0.00 -2.12; Fe 0.00 2.85 -2.12; Fe 0.00 -2.85 -2.12; Fe 2.85 0.00 -2.12; Fe -1.44 1.44 -3.62; Fe -1.44 -1.44 -3.62; Fe 1.44 1.44 -3.62; Fe 1.44 -1.44 -3.62"}}, "clean_surface": {"work_function_eV": {"RPBE": 3.71, "r²SCAN+rVV10": 3.82}, "top_layer's_d_band_centre_from_the_Fermi_level_eV": {"RPBE": {"Fe": -1.15}}, "largest_Hirshfeld_moment_of_an_atom_muB": {"RPBE": 3.12, "r²SCAN+rVV10": 3.29}}, "free_atom": {"moment_muB": {"RPBE": 2.0, "r²SCAN+rVV10": 2.0}}, "notes_on_the_results": {"doubts": ["The search in RPBE stopped at its limit of paths or time, with rival routes untraced, so a barrier may be too high."]}, "run_times": ["r²SCAN+rVV10 relaxation of a bulk metal in the DFT code (1 atoms): 10 s on 8 vCPUs (AMD EPYC).", "r²SCAN+rVV10 relaxation of a clean slab (96 atoms): 678 s on 16 vCPUs (AMD EPYC).", "RPBE relaxation of a bulk metal in the DFT code (1 atoms): 7 s on 8 vCPUs (AMD EPYC).", "RPBE relaxation of a clean slab, 2 runs (96 atoms): 72 to 321 s each on 16 vCPUs (AMD EPYC).", "search for sites and paths on the learned potential PET-MAD-S v1.6.0 (97 atoms): 1,205 s on 8 vCPUs (Intel Xeon).", "RPBE single points that steer the search in the DFT code, 19 runs (97 atoms): 18 to 68 s each on one H100.", "search for sites and paths on the learned potential PET-MAD-S v1.6.0, corrected to the DFT points so far (97 atoms): 11,120 s on 8 vCPUs (Intel Xeon).", "search for sites and paths on the learned potential PET-OMat-S v1.0.0, corrected to the DFT points so far, 3 runs (97 atoms): 3,901 to 29,404 s each on 16 vCPUs (AMD EPYC).", "RPBE points that settle a minimum, and its search for lower states, in the DFT code, 5 runs (97 atoms): 141 to 177 s each on one H100.", "RPBE points that settle a saddle, and its search for lower states, in the DFT code, 4 runs (97 atoms): 53 to 207 s each on one H100.", "RPBE single point of a clean slab, with the search for lower states, in the DFT code (96 atoms): 450 s on 16 vCPUs (AMD EPYC).", "RPBE states of a free atom in the DFT code (1 atoms): 16 s on 8 vCPUs (AMD EPYC).", "r²SCAN+rVV10 single point of a clean slab, with the search for lower states, in the DFT code (96 atoms): 44 s on one H100.", "r²SCAN+rVV10 states of a free atom in the DFT code (1 atoms): 51 s on 8 vCPUs (AMD EPYC).", "r²SCAN+rVV10 points that settle a minimum, and its search for lower states, in the DFT code (97 atoms): 58 s on one H100."]}